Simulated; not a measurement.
{"formula": "NaFe3O5", "space_group": "Pnnm", "property": "relaxed structure and formation energy", "method": {"name": "r²SCAN+U (U = 2.5 eV on Fe)", "program": "dft", "known_error": "On oxides and halides with a U in our tests, it missed measured formation enthalpies by 0.03 eV per atom and volumes by 1% on average. Its competing phases and elements may have used any of our builds. Put on one zero, their energies agreed within 0.13 meV per atom in nine of ten, but about one magnetic run in fifty ended in another state."}, "notes": ["A learned potential took the relaxation's first steps, and DFT finished it. No distortion of lower symmetry was looked for, except any that an order of spins or orbitals brings, so the crystal may be unstable against one.", "The hull is built from a list of measured and predicted phases of these elements, in the same method. Most of those were relaxed by a learned potential and then loosely by DFT, which in a few left the potential's cell as it was.", "The energies of the metals with a U, and of O₂, F₂ and Cl₂, each have a shift that is fitted to measured formation enthalpies.", "A label such as Fe1 counts that element's sites, in the structure's order.", "The formation energy is relative to bcc Na, Fe's fitted energy and O₂'s fitted energy.", "Our list of phases has no other structure of this formula, so none was compared.", "In our tests on oxides, the gap in r²SCAN with a U missed measured ones by 0.5 eV on average, and was about as often too wide as too narrow.", "r²SCAN+U can choose the wrong magnetic order, or give one to a crystal that really has none."], "caution": "Some of these results are doubtful; see the notes after them.", "values": {"formation_energy_eV_per_atom": -1.728, "energy_above_hull_meV_per_atom": 17, "band_gap_eV": 1.32, "gap_is_direct": false, "least_direct_gap_eV": 1.56, "density_g_per_cm3": 4.61, "volume_Å3_per_atom": 10.83, "magnetic_order": "antiferromagnetic", "kind_of_order_is_decided_in_this_method": true, "net_moment_μB_per_formula_unit": 0.0, "dimensions_of_bonding": 3, "is_polar": false, "nearest_neighbours_Å": {"Fe–O": 1.84, "Na–O": 2.41}, "neighbours": {"Na": "9 O (7 at 2.41 to 2.63 and 2 at 3.03 to 3.05 Å), 3 Fe (1 at 2.93, 1 at 3.00 and 1 at 3.07 Å) and 2 Na at 3.01 Å", "Fe1, Fe2 and Fe3": "6 O at 1.96 to 2.19 Å [FeO₆ octahedron, uneven bonds, angles 80 to 99°]", "Fe4": "4 O (1 at 1.84, 1 at 1.87 and 2 at 1.91 Å) [FeO₄ tetrahedron, angles 104 to 122°]", "O1": "4 Fe (1 at 1.87, 2 at 2.05 and 1 at 2.19 Å) and 1 Na at 3.03 Å", "O2": "3 Fe (1 at 1.96 and 2 at 1.98 Å) and 1 Na at 2.48 Å", "O3": "3 Fe (2 at 1.91 and 1 at 2.02 Å) and 3 Na (2 at 2.63 and 1 at 3.05 Å)", "O4": "3 Fe (1 at 1.99 and 2 at 2.06 Å) and 2 Na at 2.41 Å", "O5": "3 Fe (1 at 1.84 and 2 at 2.06 Å) and 2 Na at 2.49 Å"}, "shortest_distances_of_other_pairs_Å": {"Fe–Fe": 3.01}, "lowest_mixture_of_other_formulas": [{"formula": "NaFe5O8", "space_group": "P4_332", "share_of_atoms": 0.778, "formation_energy_eV_per_atom": -1.731, "structure_is_from": "the Materials Project"}, {"formula": "NaFeO2", "space_group": "R-3m", "share_of_atoms": 0.222, "formation_energy_eV_per_atom": -1.797, "structure_is_from": "the Materials Project"}], "energy_above_that_mixture_meV_per_atom": 17}, "structure": {"cell": {"a": 10.299, "b": 12.552, "c": 3.015}, "sites": [["Na", "4g", 0.0205, 0.2381, 0], ["Fe", "2a", 0, 0, 0], ["Fe", "2d", 0, 0.5, 0.5], ["Fe", "4g", 0.2213, 0.6194, 0], ["Fe", "4g", 0.2612, 0.3628, 0], ["O", "4g", 0.1269, 0.4632, 0], ["O", "4g", 0.1641, 0.0797, 0], ["O", "4g", 0.2748, 0.7739, 0], ["O", "4g", 0.4118, 0.141, 0], ["O", "4g", 0.4328, 0.4029, 0]], "relaxed_in": "r²SCAN+U (U = 2.5 eV on Fe)", "before_relaxation": {"source": "a calculated one from the Materials Project", "space_group": "Pnnm", "cell": {"a": 10.919, "b": 11.885, "c": 3.031}, "sites": [["Na", "4g", 0.042, 0.251, 0], ["Fe", "2a", 0, 0, 0], ["Fe", "2d", 0, 0.5, 0.5], ["Fe", "4g", 0.2057, 0.6176, 0], ["Fe", "4g", 0.2799, 0.3818, 0], ["O", "4g", 0.1167, 0.457, 0], ["O", "4g", 0.1859, 0.0409, 0], ["O", "4g", 0.2635, 0.7808, 0], ["O", "4g", 0.4108, 0.1477, 0], ["O", "4g", 0.4577, 0.3911, 0]]}}, "notes_on_the_results": {"notes": ["The crystal's relaxation moved far from the starting structure.", "Through its 9 O, Na shares faces with 2 Na and 3 Fe, edges with 6 Fe, and corners with 4 Na and 7 Fe. Through its 4 to 6 O, each Fe shares faces with 0 to 2 Na, edges with 0 to 4 Na and 0 to 6 Fe, and corners with 0 to 4 Na and 4 to 9 Fe (Fe–O–Fe 104 to 130°).", "Occupations of the d shells' natural orbitals, out of 1 for each spin, with U = 2.5 eV on Fe: Fe1, majority 1.00 × 2, 0.99 × 2, 0.98 and minority 0.28, 0.25, 0.11 × 2, 0.07; Fe2, majority 1.00 × 3, 0.99, 0.98 and minority 0.29, 0.24, 0.10 × 2, 0.07; Fe3, majority 1.00 × 3, 0.99 × 2 and minority 0.30, 0.23, 0.10, 0.09 × 2; Fe4, majority 1.00, 0.99 × 4 and minority 0.23 × 2, 0.20, 0.15, 0.10.", "The band gap is indirect, from the zone-boundary point k = (0, 0.5, 0) to a point near k = (0, 0.5, 0.33). The least direct gap lies at Γ. Here k is in the reciprocal axes of the conventional cell."]}, "run_times": {"relaxation_and_ground_state": ["The learned potential PET-OMat, first guess at the structure, which DFT may not use (36 atoms): 13 s on 4 vCPUs (AMD EPYC).", "r²SCAN+U single point, 2 runs (36 atoms, 28 k-points, spin-polarised): 36 to 56 s each on 4 vCPUs (Intel Xeon 6975P-C).", "r²SCAN+U single point, 2 runs (36 atoms, 108 k-points, spin-polarised): 45 to 70 s each on 16 vCPUs.", "r²SCAN+U relaxation, 2 runs (36 atoms, 28 k-points, spin-polarised): 30 s (8 steps) and 33 s (6 steps) on 16 vCPUs (AMD EPYC).", "r²SCAN+U relaxation (36 atoms, 28 k-points, spin-polarised, 7 steps): 5 s on one H100 GPU.", "r²SCAN+U single point, 15 runs (36 atoms, 28 k-points, light settings): from 19 s to 54 s (spin-polarised) on 4 vCPUs (AMD EPYC), summing to 9.3 min.", "r²SCAN+U single point, 69 runs (spin-polarised): from 9 s (36 atoms, 28 k-points, light settings) to 69 s (72 atoms, 48 k-points) on 16 vCPUs (AMD EPYC), summing to 20 min.", "r²SCAN+U relaxation (72 atoms, 12 k-points, spin-polarised, 6 steps): 53 s on 16 vCPUs (AMD EPYC).", "r²SCAN+U single point with band energies, 2 runs (36 atoms, 108 k-points, spin-polarised): 34 s (bands at 54 k-points) and 57 s (bands at 67 k-points) on 16 vCPUs.", "Together these used 7.5 vCPU-hours and 5 s of an H100."]}}